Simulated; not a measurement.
{"formula": "Ca3FeN3", "space_group": "P6_3/m", "property": "magnetocrystalline anisotropy and orbital moments", "method": {"name": "r²SCAN with spin–orbit coupling, in the projected form, by second variation, summed by tetrahedra", "program": "dft", "known_error": "On 20 ferromagnetic metals in our tests, given their measured structures and orders, it had the measured easy direction for 16 and the anisotropy constant within a factor of two for 10, but another order can reverse its sign. r²SCAN has no unique form for spins that can tilt. On 60 random magnets with small cells, in the DFT code but with smearing, older PAW data and coarser k-meshes, the spin–orbit part in its multicollinear form, which we trust less, differed from the projected form's by a median of 21%, and had the other sign for 6. In the projected form, second variation came within 10% of self-consistent runs for 56 of the 58 of those that had both."}, "notes": ["In the calculated order, spins are opposed in all of the Fe–Fe pairs at 4.82 Å and in none at 4.96 Å. The real crystal's pattern can be another.", "The anisotropy is for 0 K, and includes the dipolar energy. We haven't tested the orbital moments against measurements.", "The remaining notes are on the crystal's structure and ground state.", "r²SCAN can give a metal moments that are too large, or that the real one lacks, and can choose the wrong order."], "caution": "The crystal's structure or ground state is in some doubt; see the notes after the results.", "values": {"anisotropy_constant_MJ_per_m3": 0.21, "anisotropy_energy_meV_per_magnetic_atom": 0.14, "easy_axis": "c", "direction_is_clear_of_the_k_point_error": true, "orbital_moments_μB": {"spins along c": {"Ca": -0.003, "Fe": -0.021, "N": 0.007}, "spins along a": {"Ca": -0.001, "Fe": 0.025, "N": 0.001}}}, "structure": {"cell": {"a": 7.166, "c": 4.963}, "sites": [["Ca", "6h", 0.3597, 0.0844, 0.25], ["Fe", "2c", "1/3", "2/3", 0.25], ["N", "6h", 0.1045, 0.6969, 0.25]], "relaxed_in": "r²SCAN", "starting_structure": "a calculated one from the Materials Project"}, "ground_state": {"method": "r²SCAN", "program": "dft", "energy_above_hull_meV_per_atom": 0, "magnetic_order": "antiferromagnetic"}, "notes_on_the_results": {"notes": ["Spin–orbit coupling is added to the collinear state by second variation. In r²SCAN the spin moments within atomic spheres are Fe ±1.89, N ±0.05 μB.", "The easy axis is c. Spins at right angles to it, along a, cost 0.143 meV per magnetic atom more, so K = 0.207 MJ/m³, to within about 0.051 from the k-points and how they are summed.", "In meV per magnetic atom, the energy along a less that along c is made of +0.079 from spin–orbit coupling in second variation with smearing, +0.070 from removing the smearing and −0.006 from the dipolar fields between the atoms (without a sample's shape). Half the change in each element's spin–orbit energy is Ca +0.009, Fe +0.114, N −0.033. That splits what two elements cause together equally between them, and would add up to the first part if second order were exact. The shares leave out what removing the smearing adds, so they are at best a rough guide to which element causes the anisotropy.", "Orbital moments are means over a site's atoms, projected on orthogonalised (Löwdin) atomic orbitals, in second variation, and positive where parallel to the atom's spin.", "The dipolar part is summed over the spin density of the run without spin–orbit coupling. It leaves out each atom's field on itself, taking an atom to be all the points that lie nearest to it. With touching spheres as the atoms, it would be −0.001 meV per magnetic atom, in place of −0.006.", "In its projected form, r²SCAN sees the spin density only along the direction that is being tested, so a tilt of the spins away from that direction has no exchange field.", "The finest k-mesh has 1,728 points. The directions' energies are summed on it by tetrahedra, which have no smearing but converge more slowly with the k-mesh. The density, the spin and orbital moments and the elements' shares have a Gaussian smearing of 0.1 eV. The PAW data and the cutoff, of 561 eV, are the defaults of the DFT code.", "The remaining notes are on the crystal's structure and ground state.", "The Fe ions lie on a symmetry axis and, by a rough count from the net moment, may have their d level partly filled. Uniform strains that split it led to no clearly lower state, but no run started from a Jahn–Teller distortion that alternates from ion to ion. So r²SCAN could have missed a gap that needs such a distortion, or an order of the orbitals or charges.", "The ground state's bands, in r²SCAN, touch or overlap only slightly, and that functional can close a real gap."]}, "run_times": {"this_property": ["r²SCAN single point (14 atoms, 216 k-points, spin-polarised): 36 s on 4 vCPUs (Intel Xeon).", "NumPy and SciPy, dipolar sum over the spin density: 10 s on 4 vCPUs (Intel Xeon).", "r²SCAN single point with force-theorem magnetic anisotropy, continued from the converged state (14 atoms, 216 k-points, 1,728-point k-mesh for the non-self-consistent bands, spin-polarised): 5.0 min on 4 vCPUs (Intel Xeon).", "Together these used 23 vCPU-minutes."]}}